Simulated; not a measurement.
{"layers_of": "N", "formula": "N", "series": "Only the coverage changes.", "face": "θ-CuAl₂(001)", "about": "Part of a network of reactions for the thermal atomic layer deposition of CuAl2 on itself. The slab was cut from the crystal at rev-vdW-DF2's lattice (a = 6.044, c = 4.870 Å), and is 7.1 Å thick, with its lowest 55% of atoms held and Al outermost. In rev-vdW-DF2 it had the lowest surface energy of 29 endings of 9 low-index faces that aren't polar, each in its smallest cell, at chemical potentials midway between those of the film's equilibria with its two neighbouring solids. In rev-vdW-DF2's tests of this slab with Cl, CO and an adatom, a finer k-mesh than the energies' moved an energy of adsorption by up to 0.07 eV (5.8%), a wider cell (where the site was the same) by 0.02 eV (1.8%), and more held layers by 0.10 eV (8.0%), where the percentages are of those energies' mean size. The film is taken to be this form of the crystal, though it may grow in another, or be amorphous.", "method": "Plane-wave PAW DFT in our DFT code. rev-vdW-DF2 made the structures and vibrations, from starts that learned potentials proposed, and r²SCAN+rVV10, optB88-vdW and RPBE are single points on those structures. optB88-vdW is close kin to rev-vdW-DF2, so their agreement shows little. RPBE has no dispersion, so it binds large fragments too weakly, to the slab and to each other. A star marks what is adsorbed. Energies are electronic, with no zero-point energy unless they say so. PET-MAD ran with D3 dispersion. The slab is Al64Cu24, with its lowest 48 atoms held, in a cell of 1.46 nm² by 22.5 Å, with a dipole correction. Its k-mesh is 3×3 for structures and 3×3 for energies, which are extrapolated from a Gaussian smearing of 0.2 eV. Each energy had a search for lower electronic states. rev-vdW-DF2's also tested for a magnet, and the other methods have spin only where it found one. Each layer is the lowest that was found with every copy whole and touching the slab, and with no atom of the slab over about 1.8 Å from its site. It has to repeat with the cell, so an order that doesn't fit is missed. Copies may not come within bonding distance, of about 1.25 single bonds, except by metal, Si or B atoms, or as bare P. Nothing here tests a layer against breaking up, or against a compound of the film.", "known_errors": ["Against 9 binding energies of H, O and small molecules on Ru, Rh and Ir, derived from measurements, the mean absolute error was 0.33 eV (29% of the mean size) in rev-vdW-DF2, 0.49 (43%) in r²SCAN+rVV10, 0.33 (29%) in optB88-vdW and 0.29 (25%) in RPBE. In rev-vdW-DF2, all of them were too strong. RPBE's error is mostly that of NH₃ and two alkanes, which it binds too weakly or not at all. In rev-vdW-DF2, 7 differences between them of over 0.2 eV (0.61 on average) were 25% off, and 100% had the right sign. So rev-vdW-DF2 missed our pass mark (0.2 eV and 25%, with differences under 50% off and 85% right in sign). Trends between faces are barely tested. No measured case had a halogen, a precursor or a large ligand, or was on Mo or a compound.", "Against the 7 densest layers seen in vacuum on Ru and Rh, the mean absolute error was 0.10 of a layer (17% of the mean size) in rev-vdW-DF2, 0.14 (23%) in r²SCAN+rVV10, 0.10 (17%) in optB88-vdW and 0.08 (14%) in RPBE. Ours end where one more molecule binds by under 30 kT, partly at assumed temperatures, and Cl's and Br's were 56% and 31% too dense in rev-vdW-DF2, though slow sticking may limit the measured ones. Against 2 measured falls of binding with coverage on Ru, the mean absolute error was 0.18 eV (41% of the mean size) in rev-vdW-DF2, 0.15 (34%) in r²SCAN+rVV10, 0.18 (40%) in optB88-vdW and 0.07 (16%) in RPBE. So rev-vdW-DF2 met our pass mark (20% in the layers, and 0.2 eV and 50% in the falls). No measured case was of a large ligand, or on Mo or a compound.", "For 42 random fragments and faces, a search twice as long from another seed differed by 0.010 eV a copy on average over 216 counts (4% of their mean change with coverage), and 0.24 at worst, where no atom of the slab had moved by over 0.8 Å. Where one had, it was 0.037 eV a copy on average over 69 counts (11% of their mean change with coverage), and 0.23 at worst.", "In 54 random cases with no spin in the narrower cells, VASP's r²SCAN+rVV10 gave the changes in a copy's mean energy with coverage within 0.011 eV of this program's on average (2.4% of their mean size), and 0.05 eV at worst."], "search": "At each count the learned potential PET-MAD began 64 to 112 relaxations, of ordered and random arrangements and of changes to the lowest. Another learned potential also ranked the lowest, with short anneals. DFT relaxed up to 4 of each count, and a lower one may exist.", "reaction": "½ N2(g) → N*", "how_to_read": "A further copy's energy is the mean for those added since the row before. Structures have z from the clean slab's highest atom. Only the last listed copy vibrates, with everything else still, and it needn't be a typical one.", "clean_face_in_rev-vdW-DF2": {"sides_Å": [[12.09, 0.0], [0.0, 12.09]], "repeats_of_its_smallest_cell": 4, "work_function_eV": 4.06, "highest_atoms_Å": "Al 0.95 2.08 -2.29; Al 0.95 8.12 -2.29; Al 6.99 2.08 -2.29; Al 6.99 8.12 -2.29; Al 2.08 5.10 -2.29; Al 2.08 11.14 -2.29; Al 8.12 5.10 -2.29; Al 8.12 11.14 -2.29; Al 3.97 0.94 -2.29; Al 3.97 6.99 -2.29; Al 10.01 0.95 -2.29; Al 10.01 6.99 -2.29; Al 5.10 3.97 -2.29; Al 5.10 10.01 -2.29; Al 11.14 3.97 -2.29; Al 11.14 10.01 -2.29; Cu 3.02 3.02 -0.98; Cu 3.02 9.07 -0.98; Cu 9.07 3.02 -0.98; Cu 9.07 9.07 -0.98; Cu 0.00 0.00 -0.98; Cu 0.00 6.04 -0.98; Cu 6.05 0.00 -0.98; Cu 6.04 6.05 -0.98; Al 3.95 5.12 0.00; Al 3.95 11.16 0.00; Al 9.99 5.12 0.00; Al 9.99 11.16 0.00; Al 5.12 2.09 0.00; Al 5.12 8.14 0.00; Al 11.16 2.09 0.00; Al 11.16 8.14 0.00; Al 0.93 3.95 0.00; Al 0.92 9.99 0.00; Al 6.97 3.95 0.00; Al 6.97 9.99 0.00; Al 2.10 0.93 0.00; Al 2.10 6.97 0.00; Al 8.14 0.93 0.00; Al 8.14 6.97 0.00"}, "layers": [{"copies": 1, "per_nm²": 0.7, "each_further_copy_eV": {"rev-vdW-DF2": -1.5, "r²SCAN+rVV10": -1.61, "optB88-vdW": -1.63, "RPBE": -1.15, "range": "0.48 eV, 33% of their mean size (0.13 eV without RPBE)", "signs": "agree"}, "in_rev-vdW-DF2": {"copies_by_their_bonds": {"N to 3 Al": 1}, "bonds_to_the_slab_Å": {"N–Al": "1.84 to 1.89"}, "mean_bader_charge_e": -2.3, "work_function_eV": 4.17, "largest_move_of_a_slab_atom_Å": 0.66, "the_last_copy's_wavenumbers_cm-1": "450 513 601", "structure_Å": "N 8.60 5.59 1.04"}}, {"copies": 4, "per_nm²": 2.7, "mean_of_all_copies_eV": {"rev-vdW-DF2": -1.67, "r²SCAN+rVV10": -1.79, "optB88-vdW": -1.81, "RPBE": -1.26}, "in_rev-vdW-DF2": {"copies_by_their_bonds": {"N to 3 Al": 4}, "bonds_to_the_slab_Å": {"N–Al": "1.84 to 1.87"}, "to_the_nearest_other_copy_Å": "3.50 to 3.51", "mean_bader_charge_e": -2.31, "work_function_eV": 4.53, "largest_move_of_a_slab_atom_Å": 0.84, "the_last_copy's_wavenumbers_cm-1": "403 539 624", "structure_Å": "N 8.44 11.89 1.06; N 8.44 5.84 1.06; N 6.67 2.82 1.06; N 6.67 8.87 1.06"}}, {"copies": 8, "per_nm²": 5.5, "mean_of_all_copies_eV": {"rev-vdW-DF2": -1.7, "r²SCAN+rVV10": -1.83, "optB88-vdW": -1.85, "RPBE": -1.29}, "in_rev-vdW-DF2": {"copies_by_their_bonds": {"N to 3 Al": 8}, "bonds_to_the_slab_Å": {"N–Al": "1.84 to 1.86"}, "to_the_nearest_other_copy_Å": "3.50", "mean_bader_charge_e": -2.32, "work_function_eV": 4.95, "largest_move_of_a_slab_atom_Å": 0.89, "the_last_copy's_wavenumbers_cm-1": "397 552 628", "structure_Å": "N 0.14 8.44 1.05; N 6.18 2.40 1.05; N 0.14 2.40 1.05; N 9.21 0.62 1.05; N 3.16 6.67 1.05; N 3.16 0.62 1.05; N 6.18 8.44 1.05; N 9.21 6.67 1.05"}}, {"copies": 12, "per_nm²": 8.2, "mean_of_all_copies_eV": {"rev-vdW-DF2": -1.76, "r²SCAN+rVV10": -1.87, "optB88-vdW": -1.92, "RPBE": -1.29}, "in_rev-vdW-DF2": {"copies_by_their_bonds": {"N to 3 Al": 8, "N to 3 Al and 1 Cu": 4}, "bonds_to_the_slab_Å": {"N–Al": "1.81 to 1.97", "N–Cu": "2.01 to 2.03"}, "to_the_nearest_other_copy_Å": "3.01 to 3.26", "mean_bader_charge_e": -2.28, "work_function_eV": 4.26, "largest_move_of_a_slab_atom_Å": 1.49, "the_last_copy_is_bonded": "N to 3 Al and 1 Cu", "the_last_copy's_wavenumbers_cm-1": "407 543 648", "structure_Å": "N -0.05 8.47 1.13; N 6.26 2.43 1.06; N 0.05 2.24 1.10; N 9.08 0.75 1.18; N 2.94 6.79 1.06; N 3.30 0.74 1.02; N 6.19 8.24 1.21; N 9.20 6.83 1.27; N 6.17 11.42 0.85; N 12.07 5.43 0.82; N 9.00 9.79 0.80; N 9.25 3.74 0.82"}}, {"copies": 16, "per_nm²": 10.9, "mean_of_all_copies_eV": {"rev-vdW-DF2": -1.78, "r²SCAN+rVV10": -1.89, "optB88-vdW": -1.94, "RPBE": -1.3}, "in_rev-vdW-DF2": {"copies_by_their_bonds": {"N to 3 Al and 1 Cu": 8, "N to 3 Al": 8}, "bonds_to_the_slab_Å": {"N–Al": "1.84 to 1.98", "N–Cu": "2.03"}, "to_the_nearest_other_copy_Å": "3.02", "mean_bader_charge_e": -2.26, "work_function_eV": 3.91, "largest_move_of_a_slab_atom_Å": 1.36, "the_last_copy_is_bonded": "N to 3 Al", "the_last_copy's_wavenumbers_cm-1": "289 632 660", "structure_Å": "N 5.33 5.92 0.90; N 11.38 5.92 0.90; N 9.78 8.94 0.90; N 9.78 2.90 0.90; N 6.78 2.90 1.22; N 6.78 8.94 1.22; N 0.73 2.90 1.22; N 0.73 8.94 1.22; N 3.74 8.94 0.90; N 3.74 2.90 0.90; N 2.29 5.92 1.22; N 8.33 11.96 1.22; N 5.33 11.96 0.90; N 11.38 11.96 0.90; N 2.29 11.96 1.22; N 8.33 5.92 1.22"}}, {"copies": 17, "per_nm²": 11.6, "mean_of_all_copies_eV": {"rev-vdW-DF2": -1.66, "r²SCAN+rVV10": -1.79, "optB88-vdW": -1.81, "RPBE": -1.15}, "in_rev-vdW-DF2": {"copies_by_their_bonds": {"N to 3 Al and 1 Cu": 9, "N to 3 Al": 8}, "bonds_to_the_slab_Å": {"N–Al": "1.80 to 1.95", "N–Cu": "1.98 to 2.13"}, "to_the_nearest_other_copy_Å": "2.70 to 3.25", "copies_under_a_slab_atom": 4, "mean_bader_charge_e": -2.26, "work_function_eV": 3.99, "largest_move_of_a_slab_atom_Å": 1.63, "the_last_copy_is_bonded": "N to 3 Al and 1 Cu", "the_last_copy's_wavenumbers_cm-1": "390 581 608", "structure_Å": "N 3.06 9.83 0.84; N 6.26 1.98 1.34; N 1.48 5.31 -0.13; N 7.19 11.37 -0.02; N 6.29 5.37 0.96; N 10.97 4.67 -0.52; N 9.36 0.64 1.49; N 0.30 8.09 1.08; N 6.31 8.51 1.27; N 3.54 6.89 1.26; N 8.82 3.52 0.94; N 9.49 9.63 0.89; N 9.13 6.73 1.20; N -0.11 2.45 1.29; N 4.14 3.67 0.03; N 2.86 1.03 0.86; N 0.17 11.38 0.92"}}, {"copies": 18, "per_nm²": 12.3, "mean_of_all_copies_eV": {"rev-vdW-DF2": -1.57, "r²SCAN+rVV10": -1.71, "optB88-vdW": -1.72, "RPBE": -1.06}, "in_rev-vdW-DF2": {"copies_by_their_bonds": {"N to 3 Al and 1 Cu": 10, "N to 3 Al": 8}, "bonds_to_the_slab_Å": {"N–Al": "1.81 to 1.98", "N–Cu": "2.04 to 2.13"}, "to_the_nearest_other_copy_Å": "2.68 to 3.12", "copies_under_a_slab_atom": 6, "mean_bader_charge_e": -2.26, "work_function_eV": 4.0, "largest_move_of_a_slab_atom_Å": 1.56, "the_last_copy_is_bonded": "N to 3 Al and 1 Cu", "the_last_copy's_wavenumbers_cm-1": "389 538 749", "structure_Å": "N 2.83 9.52 0.96; N 6.34 1.80 1.09; N 1.49 5.25 -0.27; N 7.54 11.29 -0.27; N 6.34 5.32 0.92; N 10.98 4.67 -0.49; N 9.50 0.58 1.47; N 0.29 7.84 1.09; N 6.05 8.44 1.25; N 3.46 6.62 1.47; N 8.87 3.48 0.96; N 10.19 9.62 0.10; N 9.08 6.81 1.05; N 12.09 2.39 1.25; N 4.15 3.57 0.10; N 3.03 0.77 1.05; N 0.30 11.36 0.92; N 4.93 10.71 -0.49"}}, {"copies": 19, "per_nm²": 13.0, "mean_of_all_copies_eV": {"rev-vdW-DF2": -1.54, "r²SCAN+rVV10": -1.66, "optB88-vdW": -1.69, "RPBE": -1.01}, "in_rev-vdW-DF2": {"copies_by_their_bonds": {"N to 3 Al": 7, "N to 3 Al and 1 Cu": 7, "N to 4 Al": 3, "N to 5 Al": 1, "N to 4 Al and 1 Cu": 1}, "bonds_to_the_slab_Å": {"N–Al": "1.79 to 2.21", "N–Cu": "1.97 to 2.19"}, "to_the_nearest_other_copy_Å": "2.66 to 3.14", "copies_under_a_slab_atom": 7, "mean_bader_charge_e": -2.27, "work_function_eV": 4.25, "largest_move_of_a_slab_atom_Å": 1.45, "the_last_copy_is_bonded": "N to 3 Al and 1 Cu", "the_last_copy's_wavenumbers_cm-1": "424 577 610", "structure_Å": "N 6.96 1.79 0.30; N 9.65 0.22 1.28; N 5.55 8.69 -1.16; N 10.63 9.50 0.00; N 6.56 8.03 1.38; N 3.57 9.70 0.93; N 4.99 2.49 -1.34; N 9.28 3.31 1.14; N 9.80 6.78 1.28; N 3.61 0.90 0.99; N 0.77 11.25 0.94; N 5.48 3.85 1.27; N 3.90 6.73 0.33; N 7.85 5.28 -0.01; N 0.26 2.06 1.30; N 0.93 7.90 1.09; N 11.46 4.68 -0.25; N 2.28 4.61 0.74; N 6.36 11.13 0.80"}}, {"copies": 20, "per_nm²": 13.7, "mean_of_all_copies_eV": {"rev-vdW-DF2": -1.53, "r²SCAN+rVV10": -1.64, "optB88-vdW": -1.69, "RPBE": -0.99}, "in_rev-vdW-DF2": {"copies_by_their_bonds": {"N to 3 Al and 1 Cu": 8, "N to 3 Al": 7, "N to 4 Al": 4, "N to 4 Al and 1 Cu": 1}, "bonds_to_the_slab_Å": {"N–Al": "1.82 to 2.30", "N–Cu": "1.97 to 2.26"}, "to_the_nearest_other_copy_Å": "2.75 to 3.26", "copies_under_a_slab_atom": 6, "mean_bader_charge_e": -2.26, "work_function_eV": 4.19, "largest_move_of_a_slab_atom_Å": 1.66, "the_last_copy_is_bonded": "N to 4 Al", "the_last_copy's_wavenumbers_cm-1": "353 437 690", "structure_Å": "N 2.33 4.72 0.77; N 5.53 8.50 -1.30; N 3.63 9.83 1.03; N 6.91 8.34 1.23; N 5.50 3.78 1.34; N 0.86 7.99 0.99; N 7.77 5.35 -0.04; N 4.62 2.37 -1.09; N 11.49 4.76 -0.17; N 7.64 11.03 -0.41; N 0.54 11.23 0.95; N 7.40 2.12 -0.36; N 9.78 6.68 1.48; N 5.85 0.42 1.18; N 3.14 0.99 0.92; N 0.12 2.23 1.45; N 9.18 3.42 1.33; N 9.97 9.48 0.81; N 9.53 0.41 1.33; N 4.03 6.86 0.41"}}], "denser_layers": "With 21 copies PET-MAD's relaxations left no such layer: two copies came within bonding distance (30 starts); one of the slab's atoms left its site (2 starts). DFT didn't try that count. So the last row is where the search ended, and a real layer may saturate before or after it.", "doubts": ["Some of these results are doubtful; see the notes after them."], "notes_on_the_results": {"doubts": ["With 4, 8, 12, 16, 17, 18, 19, 20 in the cell, atoms of the slab move by up to 1.7 Å, which the listed structures don't show. So those energies include a lifting of atoms or a rebuilding of the face, which wasn't searched for itself. They can lie several eV a cell above the lowest, so no further copy's energy is listed between such a row and the next."]}, "run_times": ["a search for a fragment's layers with the learned potential PET-MAD (112 atoms): 2,345 s on 16 vCPUs (AMD EPYC).", "anneals by molecular dynamics, and relaxations with a learned potential, and not DFT, 9 runs (89 to 108 atoms): 89 to 120 s each on one shared H100.", "relaxations with a learned potential, and not DFT, 9 runs (89 to 108 atoms): 1 to 2 s each on one shared H100.", "rev-vdW-DF2 relaxation of a slab in our DFT code, 33 runs (88 to 108 atoms): 45 to 215 s each on 16 vCPUs (AMD EPYC).", "rev-vdW-DF2 single point on a slab in our DFT code, with a search for lower electronic states, 11 runs (88 to 108 atoms): 23 to 245 s each on 16 vCPUs (AMD EPYC).", "r²SCAN+rVV10 single point on a slab in our DFT code, with a search for lower electronic states, 10 runs (88 to 108 atoms): 96 to 184 s each on 16 vCPUs (AMD EPYC).", "optB88-vdW single point on a slab in our DFT code, with a search for lower electronic states, 10 runs (88 to 108 atoms): 29 to 59 s each on 16 vCPUs (AMD EPYC, Intel Xeon).", "RPBE single point on a slab in our DFT code, with a search for lower electronic states, 10 runs (88 to 108 atoms): 28 to 43 s each on 16 vCPUs (AMD EPYC).", "rev-vdW-DF2 force constants of an adsorbate by finite differences in our DFT code, 9 runs (89 to 108 atoms): 107 to 212 s each on 16 vCPUs (AMD EPYC)."]}